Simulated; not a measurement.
{"material": "TiSi on ZnSe(001)", "family": "semiconductors under one contact", "design": {"semiconductor": "ZnSe", "face": "(001)", "contact": "TiSi"}, "name": "TiSi on ZnSe(001)", "semiconductor": "ZnSe", "semiconductor_face": "(001)", "contact": "TiSi", "contact_structure": "FeB type", "contact_space_group": "Pnma", "spin": "none, so any magnetic order is left out", "terminating_element": null, "segregated_element": null, "method": "Periodic cells of alternating semiconductor and contact, each with two interfaces and its own orientation of the contact, which takes the strain. The learned potential PET-MAD chose each cell's endings and arrangement. Our DFT code then relaxed all but the semiconductor's middle in r²SCAN (PAW, 480 eV). A barrier joins r²SCAN's Fermi level to the bulk's HSE06 band edges through the electrostatic potential in that middle, with spin–orbit coupling in the valence edge. It and the interface energy are means of the cell's two interfaces. The interface energy is against the bulk semiconductor and the strained contact, whose strain energy is the learned potential's, at the chemical potentials given, and against the pure element for any added atoms. A relaxation has settled once its forces are under 0.12 eV/Å and the next step promises under 0.03 eV, or once they are under 0.35 eV/Å and two steps have gained under 0.03 eV.", "check_against_measurements": {"summary": "The calculated electron barriers were compared with 84 published values, for cleanly laid metals and a few silicides on 16 semiconductors, and their difference between two semiconductors under one contact was 0.42 eV off (root mean square), or 0.38 eV without two partly finished cases. Diamond, SiC, GaN and ZnO were then set aside, as their barriers had been 0.6 to 1.2 eV off in separate checks of changing the contact, and on the other eleven it was 0.30 eV off, against 0.58 eV for predicting none, with barriers that were 0.16 eV too low on average, and nearly 0.4 eV on ZnS, ZnTe and CdTe. The difference between two contacts on one III–V crystal was worse than predicting none, and so was that between two nitrides or other such compounds on Si or Ge. On Ge, counting a later comparison, six of the seven contacts that were calculated under 0.35 eV measure 0.49 to 0.60. The ordered alloys, InAs, GaSb, AlSb, AlP, BP, BAs, BeTe, CdSe, the polar faces of CdS, compound contacts on any of these but Si and Ge, hole barriers, interface energies and the effect of changing the face are unchecked.", "properties": {"electron barrier": {"bar": "missed, with an error in a change of 0.42 eV, against a bar of 0.40 and 1.50 for predicting no change, once two partly finished cases are counted", "least_change_taken_as_resolved": "0.45 eV"}}, "failed": {"a barrier's change between two contacts on one III–V crystal": "an error in a change of 0.22 eV, against a bar of 0.40 and 0.17 for predicting no change", "a barrier's change between two nitrides or other such compounds on Si or Ge": "an error in a change of 0.36 eV, against a bar of 0.40 and 0.26 for predicting no change"}}, "notes": ["with one cell, the barrier is that of the arrangement found, and another search could give a different one", "every interface is clean and at 0 K; the search lets the outer 3 to 4 Å of each crystal mix, which for a reactive metal can take up most or all of the contact, as that may be only 11 Å thick", "the search is short and can miss the lowest arrangement, and the barriers have no image lowering or band bending", "the k-mesh is shifted to leave out the zone's centre, so states at a band's very edge aren't sampled; a negative barrier means that the Fermi level lies in the band, and its size is rough", "VASP supplied the band edges' small steps from the k-mesh to the true extrema, and the spin–orbit shift"], "caution": "Some of these results are doubtful; see the notes after them.", "electron_barrier_eV": 0.49, "hole_barrier_eV": 1.8, "hse06_band_gap_eV": 2.29, "interface_energy_J_per_m2": 0.63, "values_are": "means over the cells", "cells_without_a_result": 0, "barrier_standard_error_eV": 0.14, "barrier_standard_error_is": "from the 0.14 eV by which such a contact's cells usually scatter", "chemical_potentials_against_the_elements_eV": {"Zn": -0.85, "Se": -0.85, "Ti": -0.8, "Si": -0.8}, "cells": [{"contact_face": "(011)", "contact_strains_percent": [2.7, -2.6], "area_angstrom2": 80.3, "formula": "Se45Si32Ti40Zn40", "electron_barrier_eV": 0.49, "hole_barrier_eV": 1.8, "interface_energy_J_per_m2": 0.63, "k_mesh": [4, 4, 1], "largest_force_eV_per_angstrom": 0.067, "relaxation_settled": true, "thickest_mixed_layer_angstrom": 0.0, "contact_atoms": 72, "contact_atoms_over_3.6_angstrom_from_the_semiconductors": 51, "structure_from_the_learned_potential": {"lattice_angstrom": [[4.007, 8.015, 0.0], [-8.015, 4.007, 0.0], [-1.551, 0.729, 38.084]], "species": ["Ti", "Ti", "Ti", "Ti", "Si", "Si", "Si", "Si", "Si", "Si", "Si", "Si", "Ti", "Ti", "Ti", "Ti", "Ti", "Ti", "Ti", "Ti", "Se", "Se", "Se", "Se", "Se", "Zn", "Zn", "Zn", "Zn", "Zn", "Se", "Se", "Se", "Se", "Se", "Zn", "Zn", "Zn", "Zn", "Zn", "Se", "Se", "Se", "Se", "Se", "Zn", "Zn", "Zn", "Zn", "Zn", "Se", "Se", "Se", "Se", "Se", "Zn", "Zn", "Zn", "Zn", "Zn", "Se", "Se", "Se", "Se", "Se", "Zn", "Zn", "Zn", "Zn", "Zn", "Se", "Se", "Se", "Se", "Se", "Zn", "Zn", "Zn", "Zn", "Zn", "Se", "Se", "Se", "Se", "Se", "Zn", "Zn", "Zn", "Zn", "Zn", "Se", "Se", "Se", "Se", "Se", "Zn", "Zn", "Zn", "Zn", "Zn", "Se", "Se", "Se", "Se", "Se", "Ti", "Ti", "Ti", "Ti", "Ti", "Ti", "Ti", "Ti", "Si", "Si", "Si", "Si", "Si", "Si", "Si", "Si", "Ti", "Ti", "Ti", "Ti", "Ti", "Ti", "Ti", "Ti", "Si", "Si", "Si", "Si", "Si", "Si", "Si", "Si", "Ti", "Ti", "Ti", "Ti", "Ti", "Ti", "Ti", "Ti", "Si", "Si", "Si", "Si", "Si", "Si", "Si", "Si", "Ti", "Ti", "Ti", "Ti"], "cartesian_positions_angstrom": [[-2.383, 3.889, -15.719], [-5.764, 3.757, -15.704], [0.276, 5.742, -15.677], [-4.427, 9.848, -15.657], [-4.204, 5.741, -14.97], [-0.02, 3.127, -14.965], [1.782, 7.751, -14.943], [-2.026, 9.121, -14.924], [-4.042, 2.369, -14.446], [1.916, 4.325, -14.213], [-3.936, 11.984, -14.201], [-1.918, 6.039, -14.199], [-1.712, 1.776, -13.512], [-6.372, 5.848, -13.457], [-0.275, 7.956, -13.443], [-3.754, 7.786, -13.437], [-3.544, 4.333, -12.988], [-2.227, 10.622, -12.976], [2.386, 6.381, -12.953], [-0.401, 4.51, -12.908], [-4.519, 6.125, -11.538], [-3.984, 2.055, -11.505], [-0.156, 2.385, -11.427], [0.317, 6.452, -11.402], [-3.835, 9.514, -11.337], [-2.036, 4.942, -10.817], [2.138, 5.996, -9.824], [-6.207, 6.053, -9.814], [-2.055, 1.946, -9.773], [-1.837, 9.895, -9.713], [-1.955, 7.807, -8.614], [-6.051, 3.999, -8.542], [-2.049, 4.018, -8.523], [2.054, 7.981, -8.447], [1.99, 4.025, -8.452], [-3.88, 8.006, -7.135], [-0.073, 8.005, -7.105], [-4.043, 4.03, -7.079], [-0.043, 4.047, -7.072], [-7.985, 4.001, -7.01], [-0.003, 10.018, -5.699], [-4.011, 6.025, -5.686], [-3.999, 9.989, -5.679], [0.0, 2.027, -5.678], [-0.004, 6.024, -5.666], [2.004, 6.011, -4.25], [-2.004, 2.004, -4.25], [-2.004, 6.011, -4.25], [-2.004, 10.018, -4.25], [-6.011, 6.011, -4.25], [2.004, 8.014, -2.834], [-2.004, 4.007, -2.834], [-2.004, 8.014, -2.834], [-6.011, 4.007, -2.834], [-6.011, 8.014, -2.834], [-4.007, 8.014, -1.417], [0.0, 0.0, -1.417], [0.0, 4.007, -1.417], [0.0, 8.014, -1.417], [-4.007, 4.007, -1.417], [-4.007, 10.018, 0.0], [0.0, 2.004, 0.0], [0.0, 6.011, 0.0], [0.0, 10.018, 0.0], [-4.007, 6.011, 0.0], [-2.004, 6.011, 1.417], [-2.004, 10.018, 1.417], [-6.011, 6.011, 1.417], [2.004, 6.011, 1.417], [-2.004, 2.004, 1.417], [-2.004, 8.014, 2.834], [-6.011, 4.007, 2.834], [-6.011, 8.014, 2.834], [2.004, 8.014, 2.834], [-2.004, 4.007, 2.834], [0.0, 4.007, 4.25], [0.0, 8.014, 4.25], [-4.007, 4.007, 4.25], [-4.007, 8.014, 4.25], [0.0, 0.0, 4.25], [0.004, 6.017, 5.67], [0.004, 10.016, 5.685], [-3.978, 6.016, 5.686], [-4.007, 10.011, 5.704], [-0.038, 2.001, 5.66], [-6.03, 6.024, 6.984], [-1.983, 10.02, 7.09], [-1.962, 6.057, 7.1], [1.99, 6.101, 7.102], [-2.013, 1.867, 7.116], [-1.955, 3.993, 8.447], [-6.051, 4.063, 8.461], [1.951, 3.98, 8.464], [1.786, 7.979, 8.607], [-1.976, 8.04, 8.602], [-3.996, 4.237, 9.675], [3.884, 7.88, 9.671], [-4.08, 8.105, 9.78], [-0.012, 3.9, 9.878], [-1.223, 7.877, 10.988], [-0.311, 1.785, 11.368], [-3.597, 6.064, 11.381], [-4.122, 2.591, 11.436], [0.262, 5.771, 11.465], [-4.006, 10.078, 11.49], [-1.772, 9.576, 12.981], [-2.324, 1.832, 12.972], [-4.406, 7.871, 12.988], [0.359, 3.691, 12.981], [-1.624, 6.404, 13.313], [-4.281, 4.442, 13.434], [1.807, 6.391, 13.476], [-7.641, 4.321, 13.512], [-0.011, 8.215, 14.199], [-1.917, 3.923, 14.215], [-6.05, 6.227, 14.218], [-3.917, 9.859, 14.455], [-5.933, 3.086, 14.939], [2.275, 8.457, 14.952], [-3.746, 6.478, 14.953], [0.037, 5.121, 14.97], [-3.541, 2.357, 15.658], [-0.246, 2.485, 15.671], [-5.582, 8.346, 15.716], [-2.201, 8.458, 15.724], [-2.175, 5.157, 16.472], [-4.154, 11.198, 16.549], [0.549, 7.089, 16.494], [-5.48, 5.075, 16.472], [-1.771, 10.482, 17.255], [0.214, 4.482, 17.259], [-1.976, 1.059, 17.254], [-3.974, 7.053, 17.257], [2.199, 5.739, 17.894], [-3.814, 3.728, 17.867], [-1.632, 7.209, 17.887], [0.364, 1.257, 17.883], [-1.438, 3.101, 18.689], [-3.426, 9.096, 18.708], [-0.123, 9.164, 18.698], [-6.129, 7.184, 18.699], [-0.062, 5.847, 19.398], [-6.09, 3.855, 19.377], [2.63, 7.795, 19.396], [-3.392, 5.771, 19.386], [-3.698, 3.208, 20.197], [2.312, 5.218, 20.22], [0.13, 1.738, 20.204], [-1.867, 7.695, 20.204], [-3.733, 10.483, 20.839], [-1.716, 4.472, 20.825], [0.476, 7.885, 20.839], [-5.547, 5.902, 20.821], [0.665, 3.795, 21.629], [-1.35, 9.768, 21.549], [-2.046, 1.856, 21.611], [-4.04, 7.878, 21.608]]}, "structure_relaxed_in_r2scan": {"lattice_angstrom": [[4.007, 8.015, 0.0], [-8.015, 4.007, 0.0], [-1.514, 0.731, 38.09]], "species": ["Ti", "Ti", "Ti", "Ti", "Si", "Si", "Si", "Si", "Si", "Si", "Si", "Si", "Ti", "Ti", "Ti", "Ti", "Ti", "Ti", "Ti", "Ti", "Se", "Se", "Se", "Se", "Se", "Zn", "Zn", "Zn", "Zn", "Zn", "Se", "Se", "Se", "Se", "Se", "Zn", "Zn", "Zn", "Zn", "Zn", "Se", "Se", "Se", "Se", "Se", "Zn", "Zn", "Zn", "Zn", "Zn", "Se", "Se", "Se", "Se", "Se", "Zn", "Zn", "Zn", "Zn", "Zn", "Se", "Se", "Se", "Se", "Se", "Zn", "Zn", "Zn", "Zn", "Zn", "Se", "Se", "Se", "Se", "Se", "Zn", "Zn", "Zn", "Zn", "Zn", "Se", "Se", "Se", "Se", "Se", "Zn", "Zn", "Zn", "Zn", "Zn", "Se", "Se", "Se", "Se", "Se", "Zn", "Zn", "Zn", "Zn", "Zn", "Se", "Se", "Se", "Se", "Se", "Ti", "Ti", "Ti", "Ti", "Ti", "Ti", "Ti", "Ti", "Si", "Si", "Si", "Si", "Si", "Si", "Si", "Si", "Ti", "Ti", "Ti", "Ti", "Ti", "Ti", "Ti", "Ti", "Si", "Si", "Si", "Si", "Si", "Si", "Si", "Si", "Ti", "Ti", "Ti", "Ti", "Ti", "Ti", "Ti", "Ti", "Si", "Si", "Si", "Si", "Si", "Si", "Si", "Si", "Ti", "Ti", "Ti", "Ti"], "cartesian_positions_angstrom": [[-2.4, 3.879, -15.71], [-5.768, 3.76, -15.713], [0.268, 5.761, -15.689], [-4.439, 9.855, -15.677], [-4.213, 5.731, -14.961], [-0.047, 3.152, -14.969], [1.772, 7.746, -14.936], [-2.058, 9.125, -14.935], [-4.062, 2.362, -14.434], [1.897, 4.349, -14.241], [-3.934, 11.969, -14.215], [-1.928, 6.056, -14.222], [-1.707, 1.795, -13.529], [-6.392, 5.87, -13.477], [-0.283, 7.954, -13.451], [-3.77, 7.795, -13.431], [-3.52, 4.337, -12.974], [-2.234, 10.601, -12.982], [2.424, 6.38, -12.943], [-0.425, 4.526, -12.902], [-4.548, 6.129, -11.55], [-3.968, 2.061, -11.477], [-0.15, 2.367, -11.415], [0.331, 6.459, -11.386], [-3.822, 9.52, -11.284], [-2.014, 4.956, -10.808], [2.152, 5.993, -9.838], [-6.226, 6.057, -9.831], [-2.066, 1.948, -9.796], [-1.81, 9.891, -9.728], [-1.95, 7.81, -8.59], [-6.04, 3.999, -8.528], [-2.036, 4.016, -8.501], [2.061, 7.98, -8.438], [1.994, 4.026, -8.439], [-3.877, 8.008, -7.142], [-0.066, 8.003, -7.108], [-4.03, 4.029, -7.082], [-0.037, 4.042, -7.072], [-7.98, 4.0, -7.016], [-0.003, 10.019, -5.684], [-4.009, 6.024, -5.67], [-3.998, 9.99, -5.665], [0.004, 2.023, -5.662], [-0.001, 6.023, -5.648], [2.004, 6.011, -4.25], [-2.004, 2.004, -4.25], [-2.004, 6.011, -4.25], [-2.004, 10.018, -4.25], [-6.011, 6.011, -4.25], [2.004, 8.014, -2.834], [-2.004, 4.007, -2.834], [-2.004, 8.014, -2.834], [-6.011, 4.007, -2.834], [-6.011, 8.014, -2.834], [-4.007, 8.014, -1.417], [0.0, 0.0, -1.417], [0.0, 4.007, -1.417], [0.0, 8.014, -1.417], [-4.007, 4.007, -1.417], [-4.007, 10.018, 0.0], [0.0, 2.004, 0.0], [0.0, 6.011, 0.0], [0.0, 10.018, 0.0], [-4.007, 6.011, 0.0], [-2.004, 6.011, 1.417], [-2.004, 10.018, 1.417], [-6.011, 6.011, 1.417], [2.004, 6.011, 1.417], [-2.004, 2.004, 1.417], [-2.004, 8.014, 2.834], [-6.011, 4.007, 2.834], [-6.011, 8.014, 2.834], [2.004, 8.014, 2.834], [-2.004, 4.007, 2.834], [0.0, 4.007, 4.25], [0.0, 8.014, 4.25], [-4.007, 4.007, 4.25], [-4.007, 8.014, 4.25], [0.0, 0.0, 4.25], [-0.004, 6.016, 5.656], [-0.004, 10.017, 5.668], [-3.98, 6.016, 5.674], [-4.011, 10.01, 5.687], [-0.032, 2.003, 5.643], [-6.029, 6.034, 6.994], [-1.99, 10.008, 7.095], [-1.972, 6.063, 7.116], [1.984, 6.096, 7.105], [-2.01, 1.869, 7.11], [-1.956, 3.986, 8.427], [-6.067, 4.058, 8.432], [1.934, 3.985, 8.471], [1.773, 7.986, 8.567], [-1.99, 8.042, 8.602], [-4.005, 4.209, 9.664], [3.864, 7.875, 9.668], [-4.096, 8.131, 9.814], [-0.037, 3.905, 9.917], [-1.296, 7.853, 11.027], [-0.337, 1.773, 11.346], [-3.626, 6.031, 11.318], [-4.153, 2.578, 11.415], [0.239, 5.799, 11.439], [-4.067, 10.116, 11.48], [-1.78, 9.57, 13.002], [-2.348, 1.85, 12.969], [-4.364, 7.867, 12.969], [0.343, 3.681, 12.965], [-1.629, 6.388, 13.349], [-4.284, 4.445, 13.421], [1.803, 6.338, 13.465], [-7.631, 4.311, 13.497], [-0.004, 8.215, 14.204], [-1.914, 3.908, 14.244], [-6.038, 6.236, 14.229], [-3.914, 9.847, 14.453], [-5.915, 3.078, 14.943], [2.284, 8.454, 14.932], [-3.738, 6.488, 14.946], [0.059, 5.109, 14.969], [-3.543, 2.344, 15.671], [-0.245, 2.476, 15.673], [-5.575, 8.358, 15.732], [-2.193, 8.448, 15.72], [-2.168, 5.161, 16.476], [-4.147, 11.197, 16.535], [0.555, 7.094, 16.49], [-5.474, 5.069, 16.473], [-1.764, 10.492, 17.26], [0.215, 4.495, 17.26], [-1.961, 1.045, 17.248], [-3.964, 7.033, 17.257], [2.209, 5.743, 17.892], [-3.799, 3.728, 17.875], [-1.617, 7.219, 17.889], [0.375, 1.255, 17.886], [-1.433, 3.102, 18.679], [-3.431, 9.093, 18.697], [-0.106, 9.166, 18.697], [-6.123, 7.181, 18.69], [-0.043, 5.853, 19.409], [-6.062, 3.864, 19.396], [2.643, 7.8, 19.4], [-3.372, 5.778, 19.399], [-3.684, 3.209, 20.207], [2.316, 5.218, 20.216], [0.142, 1.733, 20.208], [-1.853, 7.702, 20.202], [-3.715, 10.474, 20.834], [-1.692, 4.462, 20.825], [0.491, 7.907, 20.845], [-5.531, 5.924, 20.829], [0.684, 3.794, 21.638], [-1.326, 9.77, 21.567], [-2.017, 1.86, 21.634], [-4.021, 7.889, 21.606]]}}], "notes_on_the_results": {"notes": ["in cell 1 the two interfaces together are rich in the semiconductor's anions, as the search could choose among a face's endings and add atoms; a real contact with fewer to draw on could have another barrier", "the chemical potentials given are in the middle of the range that the two crystals allow; the search could add or remove atoms at those, as if from a reservoir, and the interface energy includes what that gained; had the two crystals been their only source, with pure elements left over, the same cells would give about 1.7 J/m², or less if those elements reacted in turn", "the calculated gap is 0.2 to 0.4 eV narrower than the measured one"]}, "run_times": ["structure search with the learned potential PET-MAD, 2 runs (157 to 209 atoms): 967 to 975 s each on 16 vCPUs (AMD EPYC).", "r²SCAN relaxation in our DFT code (157 atoms): 174 s on 16 vCPUs (AMD EPYC).", "r²SCAN single point in our DFT code (157 atoms): 395 s on 60 vCPUs (AMD EPYC)."]}